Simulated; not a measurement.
{"formula": "MgSiAsP", "space_group": "I2_12_12_1", "property": "orbital make-up of the electronic states", "method": {"name": "r²SCAN, with Löwdin's projections of the states", "program": "our DFT code", "known_error": "In our tests on 61 crystals, our DFT code and VASP agreed within 0.05 eV on a centre and 1 point on a share nine times in ten, but another choice of orbitals often changes a share by 10 to 60% of itself, and typically moves a centre by 0.1 eV, or by 0.3 for an early metal's d and 0.7 for a metal's p."}, "notes": ["Our DFT code projects the states on free atoms' orbitals, made orthogonal by Löwdin's method, and our own script averages over energy, so counts and shares are approximate.", "A shell's centre is the mean energy of the middle 80% of its filled states, over all its element's atoms, and its marks are the means around their 10% and 90% points. Its count includes its share of the bonds, so a formally empty shell has one too.", "Energies are from the valence-band top, and states are counted down to −17 eV. A shell may have gaps between its marks, so its centre is a mean and needn't be a level. Weight in a distant band can pull a mark far out, and the centre too.", "The shares of the highest filled and the lowest empty state are means over any states that are degenerate with them. Those within 0.3 eV can differ, since a flatter band nearby can outweigh that state.", "The remaining notes are on the crystal's structure and ground state.", "The gap in r²SCAN is typically 20 to 30% too narrow, by our tests."], "caution": "Some of these results are doubtful; see the notes after them.", "values": {"filled_shells": {"Si 3p": {"electrons_per_atom": 2.4, "centre_eV": null, "lower_mark_eV": null, "upper_mark_eV": -1.8}, "As 4s": {"electrons_per_atom": 1.6, "centre_eV": -10.39, "lower_mark_eV": -12.3, "upper_mark_eV": -4.9}, "As 4p": {"electrons_per_atom": 4.1, "centre_eV": -2.21, "lower_mark_eV": -5.4, "upper_mark_eV": -0.5}, "P 3p": {"electrons_per_atom": 4.2, "centre_eV": -2.48, "lower_mark_eV": -5.7, "upper_mark_eV": -0.5}}, "shares_within_0.3_eV_of_the_valence_band_top_percent": {"As 4p": 49, "P 3p": 44, "Si 3p": 2, "the rest": 5}, "shares_within_0.3_eV_of_the_conduction_band_bottom_percent": {"Si 3p": 39, "P 3p": 7, "As 4p": 7, "As 4s": 4, "the rest": 44}, "shares_of_the_highest_filled_state_percent": {"P 3p": 48, "As 4p": 45, "Si 3p": 2, "the rest": 4}, "shares_of_the_lowest_empty_state_percent": {"Si 3p": 42, "As 4p": 6, "P 3p": 4, "As 4s": 3, "the rest": 45}}, "structure": {"cell": {"a": 5.78, "b": 5.853, "c": 10.44}, "sites": [["Mg", "4c", 0, 0.25, 0.1172], ["Si", "4c", 0, 0.25, 0.621], ["As", "4a", 0.2838, 0, 0.25], ["P", "4b", 0.25, 0.5452, 0]], "relaxed_in": "r²SCAN", "starting_structure": "a calculated one, made by putting other elements into a structure from the Materials Project or the Crystallography Open Database and relaxing it with the learned potential PET-OMat"}, "ground_state": {"method": "r²SCAN", "program": "our DFT code", "energy_above_hull_meV_per_atom": 5, "magnetic_order": "none"}, "notes_on_the_results": {"notes": ["Part of Si 3p lies far down, among the s bands, which pull its lower mark down to −10.6 eV, and can pull its centre too, which comes out at −5.02 eV, so neither is given as a value.", "The rest of the states lies in shells that aren't named, such as most elements' outer s, or in no orbital, as between the atoms. At the conduction-band bottom it is so large that the named shells are a poor description. Most metals' empty p shells aren't projected on, so their neighbours' counts and shares take in part of that weight."]}, "run_times": {"this_property": ["Our DFT code, r²SCAN single point with density of states (8 atoms, 5×5×5 k-mesh, 11×11×11 k-mesh for the density of states): 16 s on 16 vCPUs (AMD EPYC)."]}}